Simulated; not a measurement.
{"formula": "Bi2VO5", "space_group": "Ama2", "property": "dielectric response", "method": {"name": "r²SCAN+U (U = 1 eV on V) finite displacements for the vibrations and the Born charges, by forces and Berry phases, and HSE06 perturbation theory for the electronic permittivity, at 0 K, in its magnetic order", "program": "dft", "known_error": "In our tests of this method on magnetic insulators in which HSE06 gave a value, most of them with a U, the electronic permittivity was typically 5% from the measured one (12 crystals, whose mean errors reached 10%), and the static one typically 7% (15, many measured at room temperature, whose mean errors reached 21%)."}, "notes": ["Perturbation theory here doesn't take r²SCAN with spin, so the electronic permittivity is HSE06's, on the same structure.", "r²SCAN can greatly overstate the polar distortion of a salt of Pb or Bi, and the frequencies and the static permittivity may then be well off.", "The indices and the reflectance, at normal incidence, hold well below the gap and above the vibrations, and the polarisability is by Clausius and Mossotti's relation. A single permittivity is a mean over directions, and the single index and the reflectance follow from the mean electronic permittivity. The principal indices are listed lowest first, and the birefringence is their spread.", "Tensors have x along a and y in the plane of a and b, and a Born tensor is that of the atom at its site's listed position, with a row for each direction of the field. An element's sites are numbered in the structure's order.", "The listed frequencies are harmonic, at Γ and transverse, with each degenerate set given once, and a negative one is imaginary. Stability away from Γ wasn't calculated.", "The values leave out spin–orbit coupling.", "The remaining notes are on the crystal's structure and ground state.", "r²SCAN+U can choose the wrong magnetic order, or give one to a crystal that really has none.", "A U can give moments to a compound with one d electron that really has none, as it does the metal SrVO₃, and VO₂, whose ions really pair.", "With a U, an order of the d orbitals can distort a crystal far more than it really does."], "caution": "Some of these results are doubtful; see the notes after them.", "values": {"static_permittivity": null, "electronic_permittivity": 5.56, "ionic_permittivity": null, "refractive_index": 2.36, "principal_refractive_indices": [2.303, 2.38, 2.388], "birefringence": 0.085, "reflectance_below_the_gap": 0.163, "electronic_polarisability_Å3_per_formula_unit": 16.1, "static_permittivity_tensor": null, "electronic_permittivity_tensor": [[5.7, 0, 0], [0, 5.3, 0], [0, 0, 5.66]], "born_charges_e": [{"site": "Bi1", "mean": 4.28, "tensor": [[4.87, 0, 0], [0, 3.74, 0.31], [0, 0.17, 4.22]]}, {"site": "Bi2", "mean": 4.35, "tensor": [[5.24, 0, 0], [0, 3.98, -0.53], [0, -0.33, 3.83]]}, {"site": "Bi3", "mean": 4.81, "tensor": [[4.62, 0, 0], [0, 4.98, 0.02], [0, 0.01, 4.82]]}, {"site": "Bi4", "mean": 5.13, "tensor": [[4.41, 0, 0], [0, 4.62, -0.34], [0, -0.52, 6.35]]}, {"site": "Bi5", "mean": 4.46, "tensor": [[4.22, 0, 0], [0, 4.79, 0.37], [0, 1.05, 4.37]]}, {"site": "Bi6", "mean": 4.22, "tensor": [[4.34, 0, 0], [0, 4.28, -0.35], [0, -0.59, 4.04]]}, {"site": "V1", "mean": 4.51, "tensor": [[4.84, 0, 0], [0, 3.9, -0.87], [0, -0.53, 4.8]]}, {"site": "V2", "mean": 4.79, "tensor": [[5.8, 0, 0], [0, 3.47, 0.18], [0, -0.7, 5.09]]}, {"site": "V3", "mean": 3.99, "tensor": [[4.17, 0, 0], [0, 4.05, 0.63], [0, 0.1, 3.74]]}, {"site": "O1", "mean": -3.01, "tensor": [[-3.0, -0.18, 0], [0.25, -2.64, 0], [0, 0, -3.4]]}, {"site": "O2", "mean": -2.89, "tensor": [[-3.03, -0.05, 0], [0.31, -2.69, 0], [0, 0, -2.94]]}, {"site": "O3", "mean": -2.76, "tensor": [[-3.08, -0.29, 0], [-0.08, -2.17, 0], [0, 0, -3.02]]}, {"site": "O4", "mean": -2.66, "tensor": [[-2.98, 0.66, 0], [0.31, -2.62, 0], [0, 0, -2.39]]}, {"site": "O5", "mean": -2.82, "tensor": [[-3.0, 0.66, 0], [0.29, -3.05, 0], [0, 0, -2.39]]}, {"site": "O6", "mean": -2.87, "tensor": [[-3.0, -0.4, 0], [-0.07, -2.28, 0], [0, 0, -3.33]]}, {"site": "O7", "mean": -2.43, "tensor": [[-1.75, 0, 0], [0, -3.96, 0.04], [0, -0.14, -1.56]]}, {"site": "O8", "mean": -2.27, "tensor": [[-1.45, 0, 0], [0, -3.45, -0.68], [0, -1.01, -1.9]]}, {"site": "O9", "mean": -2.71, "tensor": [[-1.71, 0, 0], [0, -3.59, 1.2], [0, 1.72, -2.84]]}, {"site": "O10", "mean": -2.82, "tensor": [[-3.18, -0.19, 0.8], [-0.26, -2.09, 0.27], [0.86, 0.31, -3.18]]}, {"site": "O11", "mean": -2.68, "tensor": [[-3.72, 0.16, -2.12], [0, -1.47, -0.05], [-1.62, 0.1, -2.85]]}, {"site": "O12", "mean": -2.57, "tensor": [[-2.86, 0.33, 0.17], [0.21, -2.12, -0.16], [0.24, 0.06, -2.71]]}], "infrared_active_frequencies_cm-1": [-159, 6, 33, 36, 37, 51, 57, 58, 62, 64, 64, 67, 68, 71, 73, 85, 88, 88, 93, 97, 98, 101, 104, 104, 106, 111, 121, 124, 129, 133, 138, 139, 142, 151, 151, 153, 159, 161, 168, 172, 173, 184, 184, 193, 204, 209, 223, 227, 232, 235, 236, 242, 256, 260, 273, 281, 289, 291, 292, 294, 298, 307, 314, 317, 319, 323, 328, 331, 336, 342, 346, 348, 348, 351, 357, 372, 373, 385, 399, 403, 404, 405, 406, 409, 418, 427, 436, 440, 446, 453, 456, 464, 482, 492, 496, 518, 520, 536, 542, 559, 563, 566, 572, 578, 585, 588, 706, 721, 774, 778, 861, 870, 925, 941], "permittivity_that_each_adds": null, "other_optical_frequencies_cm-1": [-156, 61, 79, 94, 109, 117, 127, 145, 152, 164, 176, 190, 236, 264, 273, 283, 292, 321, 326, 355, 372, 382, 399, 429, 456, 515, 572], "highest_polar_longitudinal_frequency_cm-1": 949}, "structure": {"cell": {"a": 5.407, "b": 15.204, "c": 16.37}, "sites": [["Bi", "4b", 0.25, 0.0754, 0], ["Bi", "4b", 0.25, 0.0792, 0.3237], ["Bi", "4b", 0.25, 0.1043, 0.6643], ["Bi", "4b", 0.25, 0.412, 0.6656], ["Bi", "4b", 0.25, 0.4143, 0.3231], ["Bi", "4b", 0.25, 0.4181, 0.9978], ["V", "4b", 0.25, 0.2494, 0.4999], ["V", "4b", 0.25, 0.2525, 0.8414], ["V", "4b", 0.25, 0.2641, 0.1622], ["O", "4a", 0, 0, 0.0823], ["O", "4a", 0, 0, 0.2404], ["O", "4a", 0, 0, 0.4023], ["O", "4a", 0, 0, 0.5685], ["O", "4a", 0, 0, 0.7539], ["O", "4a", 0, 0, 0.9208], ["O", "4b", 0.25, 0.1542, 0.1646], ["O", "4b", 0.25, 0.3552, 0.5173], ["O", "4b", 0.25, 0.3567, 0.7985], ["O", "8c", 0.0032, 0.1979, 0.577], ["O", "8c", 0.0026, 0.2452, 0.4102], ["O", "8c", 0.0073, 0.3059, 0.2413]], "relaxed_in": "r²SCAN+U (U = 1 eV on V)", "starting_structure": "a calculated one from the Materials Project"}, "ground_state": {"method": "r²SCAN+U", "program": "dft", "energy_above_hull_meV_per_atom": 112, "magnetic_order": "ferromagnetic", "kind_of_order_is_decided_in_this_method": false}, "notes_on_the_results": {"notes": ["The static permittivity is too unsure to count as a result. A vibration at Γ is imaginary, at 159i cm⁻¹, so in r²SCAN+U the crystal would distort, unless zero-point motion or heat holds it. The ions' response holds only at a minimum. Moving the atoms along the vibration at 159i cm⁻¹ would lower the space group to Cc. From the electrons and the real vibrations alone, the static permittivity would be 867 along a, 27.7 along b and 30.4 along c, with a mean of 308. That leaves out a polar vibration that came out imaginary or at zero, so a real crystal's value may be far higher for a field along that vibration's dipole.", "The lowest optical vibration's kinetic energy is 81% O and 17% V, and the highest one's 76% O and 24% V.", "By site, the lowest vibration's kinetic energy is 49% O12, 28% O11 and 15% V2.", "Where the gap without exact exchange is narrow or closed, as it is here, HSE06's electronic permittivity can be far off.", "For comparison, the crystal was relaxed again and calculated wholly in PBEsol, with a U of 2.4 eV on V. Its volume there is 2.0% smaller. Its gap on the k-mesh is then 0.58 eV. That gives a mean electronic permittivity of 7.33 and no firm static one, with the lowest vibration at 182i cm⁻¹. That relaxation, and any run in PBEsol with phonons or Berry phases, count in this record's times, but not in its values.", "The remaining notes are on the crystal's structure and ground state.", "The crystal's relaxation began in space group Cmcm with 48 atoms in the primitive cell, and didn't keep that symmetry.", "The magnetic order is undecided, since an order that lay near or below parallel spins in rougher runs has no final run on this structure.", "The ground state's band edges weren't searched for again with spin–orbit coupling, so its gap with that may be too wide."]}, "run_times": {"this_property": ["r²SCAN+U finite-difference Γ-point phonons with their ground state (48 atoms, 40 k-points, spin-polarised): 54 min on 16 vCPUs (AMD EPYC).", "r²SCAN+U single point with Berry-phase polarisation, 85 runs (48 atoms, 112 k-points, spin-polarised): 85 s to 10 min each on 16 vCPUs, summing to 4.3 h.", "HSE06 single point (48 atoms, 12 k-points, spin-polarised): 16 min on 16 vCPUs (AMD EPYC).", "HSE06 DFPT permittivity and Born charges with their ground state (48 atoms, 12 k-points, further k-points of its own for the field's response, spin-polarised): 20 min on 32 vCPUs (AMD EPYC).", "PBEsol+U single point, 2 runs (48 atoms, 12 k-points, spin-polarised): 24 to 27 s each on 4 vCPUs (AMD EPYC).", "PBEsol+U single point (48 atoms, 64 k-points, spin-polarised): 25 s on 16 vCPUs (AMD EPYC).", "PBEsol+U search for the lowest filling of the orbitals (48 atoms, 4 k-points, spin-polarised, light settings): 4.6 min on 4 vCPUs (AMD EPYC).", "PBEsol+U relaxation, 2 runs (48 atoms, spin-polarised): 34 s (64 k-points, 2 steps) and 72 s (40 k-points, 11 steps) on 16 vCPUs (AMD EPYC).", "PBEsol+U single point with band energies, 2 runs (48 atoms, 64 k-points, spin-polarised): 58 s (bands at 56 k-points) and 2.9 min (bands at 14 k-points) on 16 vCPUs.", "PBEsol+U DFPT Γ-point phonons, permittivity and Born charges with their ground state (48 atoms, 64 k-points, further k-points of its own for the field's response, spin-polarised): 22 min on 16 vCPUs (AMD EPYC).", "Together these used 105 vCPU-hours."]}}